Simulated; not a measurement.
{"formula": "Ag2MgF4", "space_group": "Cmmm", "property": "elastic stiffness", "method": {"name": "r²SCAN, from the stresses under strains of about 1% with the atoms relaxed, at 0 K", "program": "dft", "known_error": "In our tests of r²SCAN on semiconductors and insulators without moments, the bulk modulus was typically 6% from the measured one (167 crystals), and the shear modulus 4%, mostly too high (57)."}, "notes": ["The constants are the independent ones, in Voigt's notation, with x along a and y in the plane of a and b.", "The remaining notes are on the crystal's structure and ground state.", "r²SCAN puts Cu's and Ag's filled d levels too high, so such a compound's gap is typically 1 to 2 eV too narrow, and can close."], "caution": "Some of these results are doubtful; see the notes after them.", "structure": {"cell": {"a": 5.243, "b": 11.426, "c": 3.048}, "sites": [["Ag", "4i", 0, 0.173, 0], ["Mg", "2c", 0.5, 0, 0.5], ["F", "4g", 0.2537, 0, 0], ["F", "4j", 0, 0.3293, 0.5]], "relaxed_in": "r²SCAN", "starting_structure": "a calculated one from the Alexandria database"}, "values": {"bulk_modulus_GPa": null, "shear_modulus_GPa": null, "young_modulus_GPa": null, "poisson_ratio": null, "elastically_stable": false, "density_g_per_cm3": 5.75}, "ground_state": {"method": "r²SCAN", "program": "dft", "energy_above_hull_meV_per_atom": 41, "magnetic_order": "none"}, "notes_on_the_results": {"notes": ["The crystal is mechanically unstable, and has no moduli: the strain ε₅ lowers its energy."]}, "run_times": {"this_property": ["r²SCAN relaxation in a fixed cell for the elastic constants, 7 runs (7 atoms, 224 k-points): from 12 s (1 step) to 40 s (8 steps) on 4 vCPUs (Intel Xeon), summing to 3.8 min."]}}